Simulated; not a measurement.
{"formula": "MnMoO4", "space_group": "P2/c", "property": "relaxed structure and formation energy", "method": {"name": "r²SCAN+U (U = 1.7 eV on Mn and 2.7 eV on Mo)", "program": "dft", "known_error": "On oxides and halides with a U in our tests, it missed measured formation enthalpies by 0.03 eV per atom and volumes by 1% on average. Its competing phases and elements may have used any of our builds. Put on one zero, their energies agreed within 0.13 meV per atom in nine of ten, but about one magnetic run in fifty ended in another state."}, "notes": ["A learned potential took the relaxation's first steps, and DFT finished it. No distortion of lower symmetry was looked for, except any that an order of spins or orbitals brings, so the crystal may be unstable against one.", "The hull is built from a list of measured and predicted phases of these elements, in the same method. Most of those were relaxed by a learned potential and then loosely by DFT, which in a few left the potential's cell as it was.", "The energies of the metals with a U, and of O₂, F₂ and Cl₂, each have a shift that is fitted to measured formation enthalpies.", "A label such as O1 counts that element's sites, in the structure's order.", "The formation energy is relative to Mn's fitted energy, Mo's fitted energy and O₂'s fitted energy.", "Its gap is called direct or indirect in the zone of the magnetic cell, which is twice as large as the crystal's primitive cell and folds its bands.", "In our tests on oxides of divalent Mn or Ni, the gap in r²SCAN with a U was mostly too narrow, by up to 1.8 eV.", "r²SCAN+U can choose the wrong magnetic order, or give one to a crystal that really has none."], "values": {"formation_energy_eV_per_atom": -2.068, "energy_above_hull_meV_per_atom": 0, "band_gap_eV": 1.8, "gap_is_direct": false, "least_direct_gap_eV": 1.91, "density_g_per_cm3": 5.2, "volume_Å3_per_atom": 11.44, "magnetic_order": "antiferromagnetic", "kind_of_order_is_decided_in_this_method": true, "net_moment_μB_per_formula_unit": 0.0, "dimensions_of_bonding": 3, "is_polar": false, "nearest_neighbours_Å": {"Mo–O": 1.78, "Mn–O": 2.08}, "neighbours": {"Mn": "6 O (2 at 2.08, 2 at 2.13 and 2 at 2.28 Å) [MnO₆ octahedron, angles 76 to 109°]", "Mo": "6 O (2 at 1.78, 2 at 1.89 and 2 at 2.18 Å) [MoO₆ octahedron, uneven bonds, angles 73 to 104°]", "O1": "1 Mo at 1.78 Å and 2 Mn at 2.13 and 2.28 Å", "O2": "2 Mo at 1.89 and 2.18 Å and 1 Mn at 2.08 Å"}, "shortest_distances_of_other_pairs_Å": {"Mo–Mo": 3.28, "Mn–Mn": 3.28, "Mn–Mo": 3.51}, "lowest_mixture_of_other_formulas": [{"formula": "Mo9O26", "space_group": "P2/c", "share_of_atoms": 0.486, "formation_energy_eV_per_atom": -1.916, "structure_is_from": "the Materials Project"}, {"formula": "Mn3O4", "space_group": "I4_1/amd", "share_of_atoms": 0.389, "formation_energy_eV_per_atom": -2.061}, {"formula": "MoO2", "space_group": "P4_2/mnm", "share_of_atoms": 0.125, "formation_energy_eV_per_atom": -2.052, "structure_is_from": "the Materials Project"}], "energy_above_that_mixture_meV_per_atom": -78}, "measured": ["Measured on MnMoO4 (α, C2/m): density 4.05 g/cm³ (297 K, pycnometry).", "Measured on MnMoO4 (C2/m): density 4.05 g/cm³.", "Measured on MnMoO4 (C2/m): formation enthalpy -1192 kJ/mol, or -2.059 eV/atom (298 K).", "Measured on MnMoO4 (C2/m): formation enthalpy -284.8 kcal/mol, or -2.058 eV/atom (298 K, solution calorimetry).", "Measured on MnMoO4 (C2/m): formation enthalpy -284.8 kcal/mol (298 K, solution calorimetry).", "Measured on MnMoO4 (C2/m): volume 14.23 Å³/atom (diffraction)."], "structure": {"cell": {"a": 4.803, "b": 5.765, "c": 4.958, "beta": 90.62}, "sites": [["Mn", "2e", 0, 0.1867, 0.25], ["Mo", "2f", 0.5, 0.6864, 0.25], ["O", "4g", 0.248, 0.1242, 0.6015], ["O", "4g", 0.2874, 0.3966, 0.0542]], "relaxed_in": "r²SCAN+U (U = 1.7 eV on Mn and 2.7 eV on Mo)", "before_relaxation": {"source": "a calculated one from the Materials Project", "space_group": "P2/c", "cell": {"a": 4.749, "b": 5.729, "c": 4.951, "beta": 90.59}, "sites": [["Mn", "2e", 0, 0.182, 0.25], ["Mo", "2f", 0.5, 0.6852, 0.25], ["O", "4g", 0.2451, 0.1232, 0.6006], ["O", "4g", 0.2846, 0.3942, 0.0577]]}}, "notes_on_the_results": {"notes": ["Through its 6 O, Mn shares edges with 2 Mn, and corners with 8 Mo. Through its 6 O, Mo shares edges with 2 Mo, and corners with 8 Mn.", "Another structure of this formula, a measured one (COD 1527061) in space group C2/m, lies 18 meV per atom above the crystal.", "The relaxed crystal is itself among the listed phases, one from the Materials Project, and the Materials Project or the COD lists a sample in its space group.", "Occupations of the d shells' natural orbitals, out of 1 for each spin, with U = 1.7 eV on Mn and 2.7 eV on Mo: Mn, majority 0.99 × 3, 0.96 × 2 and minority 0.09 × 2, 0.03 × 3; Mo, 0.41, 0.40, 0.39, 0.37, 0.36 in both spins."]}, "run_times": {"relaxation_and_ground_state": ["r²SCAN+U single point, 15 runs (spin-polarised): from 8 s (12 atoms, 72 k-points) to 98 s (12 atoms, 300 k-points) on 4 vCPUs, summing to 4.7 min.", "r²SCAN+U single point, 5 runs (24 atoms, spin-polarised): from 5 s (36 k-points, light settings) to 28 s (150 k-points) on 16 vCPUs (AMD EPYC), summing to 61 s.", "r²SCAN+U relaxation (12 atoms, 72 k-points, spin-polarised, 7 steps): 20 s on 4 vCPUs (Intel Xeon 6975P-C).", "r²SCAN+U single point with band energies, 2 runs (24 atoms, 150 k-points, spin-polarised): 69 s (bands at 20 k-points) and 91 s (bands at 95 k-points) on 4 vCPUs.", "r²SCAN+U single point with band energies (24 atoms, 150 k-points, bands at 35 k-points, spin-polarised): 4 s on one H100 GPU.", "Together these used 47 vCPU-minutes and 4 s of an H100."]}}